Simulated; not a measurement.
{"formula": "V3Mn", "space_group": "Pm-3n", "property": "relaxed structure and formation energy", "method": {"name": "r²SCAN", "program": "dft", "known_error": "On magnetic metals in our tests, it missed measured formation enthalpies by 0.08 eV per atom and volumes by 2% on average. Its competing phases and elements may have used any of our builds. Put on one zero, their energies agreed within 0.13 meV per atom in nine of ten, but about one magnetic run in fifty ended in another state."}, "notes": ["A learned potential took the relaxation's first steps, and DFT finished it. No distortion of lower symmetry was looked for, except any that an order of spins or orbitals brings, so the crystal may be unstable against one.", "The hull is built from a list of measured and predicted phases of these elements, in the same method. Most of those were relaxed by a learned potential and then loosely by DFT, which in a few left the potential's cell as it was.", "In our tests the cohesive energies of 22 transition metals missed by 0.4 eV per atom on average, and a compound carries its elements' errors in proportion.", "The states at the Fermi level are averaged over about 0.1 eV.", "The formation energy is relative to bcc V and antiferromagnetic δ-Mn (lower in r²SCAN than its usual form).", "r²SCAN can give a metal moments that are too large, or that the real one lacks, and can choose the wrong order."], "structure": {"cell": {"a": 4.709}, "sites": [["V", "6c", 0.25, 0, 0.5], ["Mn", "2a", 0, 0, 0]], "relaxed_in": "r²SCAN", "before_relaxation": {"source": "a calculated one from the Alexandria database", "space_group": "Pm-3n", "cell": {"a": 4.669}, "sites": [["V", "6c", 0.25, 0, 0.5], ["Mn", "2a", 0, 0, 0]]}}, "values": {"formation_energy_eV_per_atom": -0.056, "energy_above_hull_meV_per_atom": 56, "cohesive_energy_eV_per_atom": 4.37, "band_gap_eV": 0.0, "states_at_fermi_level_per_eV_per_atom": 1.05, "unenhanced_sommerfeld_coefficient_mJ_per_K2_per_mol_of_atoms": 2.47, "density_g_per_cm3": 6.61, "volume_Å3_per_atom": 13.06, "magnetic_order": "ferrimagnetic", "kind_of_order_is_decided_in_this_method": true, "net_moment_μB_per_formula_unit": 1.01, "dimensions_of_bonding": 3, "is_polar": false, "nearest_neighbours_Å": {"V–V": 2.35, "V–Mn": 2.63}, "neighbours": {"V": "10 V (2 at 2.35 and 8 at 2.88 Å) and 4 Mn at 2.63 Å", "Mn": "12 V at 2.63 Å [icosahedron]"}, "lowest_mixture_of_other_formulas": [{"formula": "VMn", "space_group": "Pm-3m", "share_of_atoms": 0.5, "formation_energy_eV_per_atom": -0.224, "structure_is_from": "the Materials Project"}, {"formula": "V", "share_of_atoms": 0.5}], "energy_above_that_mixture_meV_per_atom": 56}, "notes_on_the_results": {"notes": ["Another structure of this formula, one from Alexandria in space group Immm, lies 39 meV per atom below the crystal. That structure has a formation energy of −0.095 eV per atom and 12.4 Å³ per atom, and is listed with 4 atoms in its primitive cell. On its own mesh of k-points, that structure's gap is zero in r²SCAN.", "The relaxed crystal is itself among the listed phases, one built by analogy with a form of V₃Fe."]}, "run_times": {"relaxation_and_ground_state": ["The learned potential PET-OMat, first guess at the structure, which DFT may not use (8 atoms): 11 s on 4 vCPUs (AMD EPYC).", "r²SCAN single point, 2 runs (8 atoms, spin-polarised): 13 s (256 k-points, light settings) and 19 s (5×5×5 k-mesh) on 4 vCPUs (Intel Xeon).", "r²SCAN relaxation, 3 runs (spin-polarised, 8 steps): from 9 s (8 atoms, 500 k-points) to 30 s (16 atoms, 6×6×6 k-mesh) on 16 vCPUs (Intel Xeon), summing to 58 s.", "r²SCAN single point, 17 runs: from 4 s (8 atoms, 500 k-points, light settings) to 57 s (8 atoms, 500 k-points, spin-polarised, light settings) on 4 vCPUs (Intel Xeon), summing to 5.4 min.", "r²SCAN single point, 2 runs (16 atoms, spin-polarised, light settings): 14 s (128 k-points) and 17 s (6×6×6 k-mesh) on 16 vCPUs (Intel Xeon).", "r²SCAN single point with band energies, 2 runs (8 atoms, 864 k-points, bands at 85 k-points, spin-polarised): 25 to 35 s each on 4 vCPUs (Intel Xeon).", "Together these used 52 vCPU-minutes."]}}